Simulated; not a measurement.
{"property": "adsorption energy", "adsorbate": "CF3", "adsorbate_name": "trifluoromethyl radical", "adsorbate_formula": "CF3", "surface": "bare anatase TiO₂(101)", "series": ["Adsorption of CFx on bare anatase TiO₂(101), changing the number of F", "Adsorption of CF3 on bare oxides, changing the oxide"], "definition": "The energy of the slab with one adsorbate, less those of the relaxed clean slab and the free adsorbate, so that a negative one means binding. It has no zero-point, thermal or spin–orbit term.", "method": "Plane-wave PAW DFT, with a dipole correction and Gaussian smearing of 0.01 eV, extrapolated to none. r²SCAN+rVV10 relaxed the slabs at a cutoff of 570 eV with the Γ point. rev-vdW-DF2, RPBE-D3 and HSE06-D3 are self-consistent single points on those structures, at 510 eV. D3 is the dftd3 library's, with zero damping for RPBE and Becke–Johnson damping for HSE06. The free adsorbate is in a box, at Γ. The DFT code's cutoffs are the middle of a smooth edge, and its single points have its search for lower electronic states. Its runs with the adsorbate are spin-polarised, with the total moment held. This state may have a partly filled band, so it and the clean slab also had single points with a Γ-centred 3×3 mesh, with a free moment, which ended at 0.1 μB. Those raise its energy in r²SCAN+rVV10 by 0.07 eV (3% of the first value), and give the values here. The structures were relaxed on the first mesh, from which the levels, moments and other properties come too. The lowest few structures were ranked again on the denser mesh, which gives the other relaxed structures' energies.", "slab": "The slab was cut from the bulk crystal, with 4 corrugated layers, of which the lowest is held. Its back is bare and relaxed. Its cell has 96 O and 48 Ti, and one adsorbate on one side, which is 0.86 per nm².", "search": "The learned potential PET-MAD with D3 and another learned potential proposed poses from 208 starts and 48 further moves. DFT took a few steps in 10 trials, and went on to relax 3. The search was for the whole molecule, and didn't look for its reactions, whose products may lie much lower. Starts were put in contact, so a barrier may lie between the gas and a structure here.", "known_errors": "Against 25 measured energies of small molecules on bare MgO, TiO₂ and ZnO, r²SCAN+rVV10 passed our check. It missed them by 0.12 eV on average (20% of their mean), always binding too strongly, and changes between like cases by 0.08 eV (23%). The other methods' errors in the energies were 9% in rev-vdW-DF2, 17% in RPBE-D3, 24% in HSE06-D3 and 19% in ωB97M-V. None of those adsorbates had F, so this case counts as unchecked. In 76 adsorptions of molecules on silicon and, less often, its oxide and nitride, mostly weak ones, the mean differences from our values corrected to CCSD(T) were 8% (0.05 eV) for r²SCAN+rVV10, 10% for rev-vdW-DF2, 12% for ωB97M-V, 15% for RPBE-D3 and 17% for HSE06-D3. In 70 random cases, two searches that were at least as thorough as this one differed by over 0.05 eV in five (by up to 1.2 eV, or about 50%), and in a sixth only one of them found a minimum with the molecule whole. So a lower structure is missed in a few per cent or more. In 25 cases, 1.3 to 2 times the area moved the energy by 0.02 eV on average (1%), and 0.19 at most. In 27 cases on nine crystalline faces, a slab half as thick again moved it by 0.01 eV on average (1%) and 0.08 at most, but on rutile TiO₂(110) the thickness moved it by up to 0.3 eV (12%).", "doubts": ["Some of these results are doubtful; see the notes after them."], "adsorption_energy_eV": {"r²SCAN+rVV10": -2.07, "rev-vdW-DF2": -2.07, "RPBE-D3": -1.8, "HSE06-D3": null}, "why_null": {"HSE06-D3": "It was run only on the first mesh, which is too coarse for this state."}, "agreement": "The 3 functionals agree on the sign. They span 0.27 eV, or 13% of r²SCAN+rVV10's value.", "energy_from_the_free_adsorbate_on_the_first_mesh_which_is_too_coarse_eV": {"r²SCAN+rVV10": -2.13, "rev-vdW-DF2": -2.13, "RPBE-D3": -1.85, "HSE06-D3": -1.94}, "in_r²SCAN+rVV10": {"geometry": {"about": "A bond here is a distance within 0.4 Å of the sum of two covalent radii, or 0.3 Å with H.", "binding": "Its C is bonded to 1 O of the surface.", "bonds_to_the_surface": {"adsorbate C (which had bonds to 3 F) to surface O (which had bonds to 2 Ti)": {"ang": [1.32], "bond_index_ICOBI": [1.07]}}, "height_of_its_lowest_C_over_the_outermost_O_ang": 1.35, "its_most_changed_bonds_free_and_adsorbed_ang": {"C–F": [[1.32, 1.347], [1.32, 1.347], [1.32, 1.344]]}, "angles_free_and_adsorbed_deg": {"at its bonded C": [[111.2, 111.2, 111.2], [106.8, 107.6, 107.6]]}, "largest_move_in_the_slab_but_for_H_ang": {"Ti": 0.25}, "shortest_distance_to_its_periodic_images_ang": 8.51}, "parts_of_the_energy_on_the_first_mesh_eV": {"straining_the_slab": 1.89, "straining_the_adsorbate": 0.14, "joining_the_two_in_those_shapes": -4.16}, "rVV10's_term_within_the_whole_eV": -0.2, "bader_charges_e": {"net_on_the_adsorbate's_atoms": 0.55, "at_its_closest_bonds_before_and_after": {"adsorbate C (which had bonds to 3 F)": [1.99, 2.55], "surface O (which had bonds to 2 Ti)": [-1.04, -1.29]}}, "dipole_of_the_free_adsorbate_debye": 0.27, "shift_of_the_vacuum_level_on_adsorption_eV": -0.08, "moments_muB": {"free_adsorbate": 1.0, "clean_slab": 0.0, "slab_with_the_adsorbate": 1.0, "of_which_on_the_adsorbate_by_hirshfeld": 0.0, "largest_on_an_atom_of_the_slab": {"Ti": 0.05}}, "vibrations": {"about": "Harmonic and unscaled. The slab is fixed but for atoms bonded to the adsorbate (unless 6.5 or more times as heavy as their partner), so some modes are partly the slab's. The zero-point change is with all of it fixed. The adsorbed list has only modes with over 12% of their kinetic energy on the adsorbate. Modes against the surface are rough, and those under 100 cm⁻¹ aren't listed.", "free_per_cm": [1230, 1227, 1079, 700, 505, 505], "adsorbed_per_cm": [1249, 1156, 1124, 943, 678, 662, 619, 475, 438, 226, 167, 163], "change_of_zero_point_energy_on_adsorption_eV": 0.08}, "other_relaxed_structures": [{"binding": "Its C is bonded to 1 O of the surface; 1 of its F is bonded to 1 Ti of the surface.", "closest_bonds": ["adsorbate C (which had bonds to 3 F) to surface O (which had bonds to 3 Ti), 1.34 Å", "adsorbate F (which had bonds to 1 C) to surface Ti (which had bonds to 5 O), 2.47 Å"], "energy_from_the_same_zero_eV": -1.25}], "structure": {"about": "In Å, from the slab's nearest atom, with z along the outward normal.", "cell_ang": [[11.325, 0.0, 0.0], [0.0, 10.247, 0.0], [0.0, 0.0, 30.0]], "adsorbate": ["C -0.01 0.38 1.27", "F -1.09 1.13 1.56", "F -0.02 -0.69 2.09", "F 1.08 1.12 1.58"], "nearest_atoms_of_the_slab": ["O 0.00 0.00 0.00", "Ti 0.00 1.28 -1.73", "Ti 0.00 -1.75 -1.03", "O -1.88 1.53 -1.50", "O 1.88 1.53 -1.49", "O 0.00 3.00 -0.81", "O -3.76 -0.02 -0.09", "O 3.77 -0.02 -0.09", "Ti -1.91 3.50 -0.95", "Ti 1.91 3.51 -0.95", "O -1.87 -2.13 -0.74", "O 1.88 -2.13 -0.74", "O 0.00 -0.65 -2.42"]}}, "orbital_levels_from_the_vacuum_eV": {"about": "A thin slab's edges differ from a thick crystal's, and may be those of either face. An empty level within 1.2 eV of the vacuum is left out.", "r²SCAN+rVV10": {"clean_slab_over_the_whole_zone": {"highest_filled": -7.73, "lowest_empty": -4.96}, "free_adsorbate": {"highest_filled": -6.77, "lowest_empty": -2.92}, "clean_slab_on_the_mesh": {"highest_filled": -7.85, "lowest_empty": -4.96}, "with_the_adsorbate_on_the_mesh": {"highest_filled": -5.03, "lowest_empty": -4.92, "shares_of_those_on_the_adsorbate": [0.0, 0.0]}}, "HSE06": {"clean_slab_over_the_whole_zone": {"highest_filled": -8.46, "lowest_empty": -4.55}, "free_adsorbate": {"highest_filled": -7.68, "lowest_empty": -2.9}, "clean_slab_on_the_mesh": {"highest_filled": -8.58, "lowest_empty": -4.55}, "with_the_adsorbate_on_the_mesh": {"highest_filled": -4.78, "lowest_empty": -4.48, "shares_of_those_on_the_adsorbate": [0.0, 0.0]}}}, "notes_on_the_results": {"doubts": ["In HSE06, the DFT code gave the warning gap_may_close for the slab with the adsorbate.", "Its unpaired spin is spread over the slab in r²SCAN+rVV10. A self-trapped state, which could be lower, above all in a hybrid, wasn't searched for.", "With the adsorbate the slab has little or no gap in r²SCAN+rVV10, so the energy may depend more than usual on the cell, the mesh and the functional."]}, "runs_below": "They are those on the slab with its adsorbate, and any that ran out of memory. The references' had like inputs, and are left out with their warnings. The first steps were stopped after six on purpose, which the DFT code can call a failure.", "run_times": ["relaxations with a learned potential, and not DFT (148 atoms): 29 s on one shared H100.", "search for poses with the learned potential PET-MAD-S 1.6.0 and D3 (148 atoms): 1,711 s on 16 vCPUs (Intel Xeon).", "r²SCAN+rVV10 first steps from several poses in the DFT code, 3 runs (148 atoms): 269 to 1,444 s each on 8 vCPUs (AMD EPYC, Intel Xeon).", "r²SCAN+rVV10 relaxation, 2 runs (148 atoms): 204 to 497 s each on 8 vCPUs (AMD EPYC, Intel Xeon).", "r²SCAN+rVV10 forces at displaced structures, for vibrations, in the DFT code (148 atoms): 1,871 s on 8 vCPUs (AMD EPYC).", "r²SCAN+rVV10 single point, 2 runs (148 atoms): 646 to 1,484 s each on 8 vCPUs (Intel Xeon).", "rev-vdW-DF2 and RPBE single points (148 atoms): 349 s on 8 vCPUs (AMD EPYC).", "run in the DFT code that needed more memory: 573 s on 8 vCPUs (AMD EPYC).", "HSE06 single point (148 atoms): 1,608 s on 16 vCPUs (Intel Xeon).", "r²SCAN+rVV10 single point, 2 runs (148 atoms): 434 to 509 s each on 32 vCPUs (AMD EPYC).", "rev-vdW-DF2 single point (148 atoms): 216 s on 32 vCPUs (AMD EPYC).", "RPBE single point (148 atoms): 727 s on 32 vCPUs (Intel Xeon)."]}